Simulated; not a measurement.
{"formula": "C6H5N5", "space_group": "Cc", "property": "band gap", "method": {"name": "HSE06, without phonons or spin–orbit coupling, but for the values that name the coupling", "program": "dft", "known_error": "In our tests on crystals of molecules or rare-gas atoms, HSE06's gap was 2 to 4.6 eV narrower than our G₀W₀'s and 3.8 narrower than one measured band gap, though 0.3 above one edge of absorption."}, "notes": ["HSE06's band edges were sought on its k-mesh, at points where the ground state's bands lie at or near their edges, and where its own levels pointed to a narrower gap. So a place that symmetry doesn't fix is usually taken from those bands, and is only rough.", "Coordinates of k are in the reciprocal axes of the conventional cell."], "caution": "The crystal's structure or ground state is in some doubt; see the notes after the results.", "structure": {"cell": {"a": 6.828, "b": 7.422, "c": 11.841, "beta": 94.32}, "sites": [["C", "4a", 0, 0.0039, 0], ["C", "4a", 0.0497, 0.3672, 0.035], ["C", "4a", 0.106, 0.0633, 0.0988], ["C", "4a", 0.1316, 0.249, 0.1148], ["C", "4a", 0.1852, 0.0692, 0.6796], ["C", "4a", 0.4223, 0.3722, 0.423], ["H", "4a", 0.0627, 0.5122, 0.0447], ["H", "4a", 0.2128, 0.3025, 0.1891], ["H", "4a", 0.3398, 0.4133, 0.3456], ["H", "4a", 0.3897, 0.1068, 0.3776], ["H", "4a", 0.4782, 0.3622, 0.9822], ["N", "4a", 0.1575, 0.2472, 0.6655], ["N", "4a", 0.2553, 0.3232, 0.754], ["N", "4a", 0.297, 0.036, 0.7754], ["N", "4a", 0.3396, 0.1968, 0.8202], ["N", "4a", 0.4478, 0.1953, 0.4417]], "relaxed_in": "r²SCAN+rVV10", "starting_structure": "a measured one from the Crystallography Open Database"}, "values": {"band_gap_eV": 4.12, "gap_type": "indirect", "valence_top_at": "near k = (0.44, 0, 0.08)", "conduction_bottom_at": "zone-boundary point k = (0, 1, 0)", "least_direct_gap_eV": 4.21, "least_direct_gap_at": "zone-boundary point k = (0.5, 0.5, 0)", "band_gap_with_spin_orbit_eV": 4.12}, "ground_state": {"method": "r²SCAN+rVV10", "program": "dft", "energy_above_hull_meV_per_atom": 271, "band_gap_eV": 3.39, "magnetic_order": "none"}, "notes_on_the_results": {"notes": ["Spin–orbit coupling doesn't change the gap in r²SCAN on this structure, and so is taken not to change HSE06's.", "The remaining notes are on the crystal's structure and ground state.", "Another structure of this formula, a measured one (COD 2233071) in space group P-1, made of separate C₆H₅N₅ molecules whose atoms are bonded differently, lies 10 meV per atom below the crystal."]}, "run_times": {"this_property": ["HSE06 single point with band energies (32 atoms, 18 k-points, bands at 7 k-points): 20 s on 16 vCPUs (AMD EPYC).", "r²SCAN single point (32 atoms, 30 k-points): 14 s on 4 vCPUs (Intel Xeon).", "r²SCAN single point (32 atoms, 144 k-points): 9 s on 16 vCPUs (AMD EPYC).", "r²SCAN single point with band energies, 2 runs (32 atoms, 30 k-points): 12 s (bands at 54 k-points) and 28 s (bands at 78 k-points) on 16 vCPUs.", "r²SCAN single point with band energies (32 atoms, 30 k-points, bands at 10 k-points): 15 s on 4 vCPUs (Intel Xeon).", "r²SCAN+SOC single point with band energies (32 atoms, 30 k-points, with a search for the band edges over many further k-points): 32 s on 16 vCPUs (AMD EPYC).", "Together these used 29 vCPU-minutes.", "Of these, the runs added for a study of the band edges with spin–orbit coupling (methods run: r²SCAN, r²SCAN+SOC) used 24 vCPU-minutes.", "A calculation may also rest on runs that weren't added for it."]}}